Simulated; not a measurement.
{"formula": "BiCoRhO6", "space_group": "P312", "property": "relaxed structure and formation energy", "method": {"name": "r²SCAN+U (U = 2.3 eV on Co)", "program": "dft", "known_error": "On oxides and halides with a U in our tests, it missed measured formation enthalpies by 0.03 eV per atom and volumes by 1% on average. Its competing phases and elements may have used one too. Put on one zero, their energies agreed within 0.13 meV per atom in nine of ten, but about one magnetic run in fifty ended in another state."}, "notes": ["A learned potential took the relaxation's first steps, and DFT finished it. No distortion of lower symmetry was looked for, except any that an order of spins or orbitals brings, so the crystal may be unstable against one.", "The values with spin–orbit coupling rest on a further run, with no atom moved and the spins started along c. All the others leave it out. In our tests on four compounds of Pb, formation energies lay 0.12 eV per atom below measured enthalpies on average without the coupling, and 0.03 below with it.", "The hull is built from a list of measured and predicted phases of these elements, in the same method. Most of those were relaxed by a learned potential and then loosely by DFT, which in a few left the potential's cell as it was.", "The energies of the metals with a U, and of O₂, F₂ and Cl₂, each have a shift that is fitted to measured formation enthalpies.", "The states at the Fermi level are averaged over about 0.1 eV.", "The formation energy is relative to rhombohedral Bi, Co's fitted energy, fcc Rh and O₂'s fitted energy.", "Our list of phases has no other structure of this formula, so none was compared.", "The magnetic orders were compared without spin–orbit coupling, which is strong on Rh, and can change which is lowest.", "r²SCAN+U can choose the wrong magnetic order, or give one to a crystal that really has none."], "caution": "Some of these results are doubtful; see the notes after them.", "structure": {"cell": {"a": 5.031, "c": 4.634}, "sites": [["Bi", "1a", 0, 0, 0], ["Co", "1d", "1/3", "2/3", 0.5], ["Rh", "1f", "2/3", "1/3", 0.5], ["O", "6l", 0.0086, 0.372, 0.2732]], "relaxed_in": "r²SCAN+U (U = 2.3 eV on Co)", "before_relaxation": {"source": "a calculated one from the Alexandria database", "space_group": "P312", "cell": {"a": 5.106, "c": 4.755}, "sites": [["Bi", "1a", 0, 0, 0], ["Co", "1d", "1/3", "2/3", 0.5], ["Rh", "1f", "2/3", "1/3", 0.5], ["O", "6l", 0.0106, 0.3771, 0.2769]]}}, "values": {"formation_energy_eV_per_atom": -1.029, "energy_above_hull_meV_per_atom": 67, "band_gap_eV": 0.0, "states_at_fermi_level_per_eV_per_atom": 0.36, "unenhanced_sommerfeld_coefficient_mJ_per_K2_per_mol_of_atoms": 0.84, "density_g_per_cm3": 7.63, "volume_Å3_per_atom": 11.28, "magnetic_order": "ferromagnetic", "kind_of_order_is_decided_in_this_method": true, "net_moment_μB_per_formula_unit": 1.37, "formation_energy_with_spin_orbit_eV_per_atom": -0.976, "band_gap_with_spin_orbit_eV": 0.0, "states_at_fermi_level_with_spin_orbit_per_eV_per_atom": 0.37, "dimensions_of_bonding": 3, "is_polar": false, "nearest_neighbours_Å": {"Co–O": 1.88, "Rh–O": 1.94, "Bi–O": 2.24}, "neighbours": {"Bi": "6 O at 2.24 Å [BiO₆ octahedron]", "Co": "6 O at 1.88 Å [CoO₆ octahedron, angles 83 to 94°]", "Rh": "6 O at 1.94 Å [RhO₆ octahedron, angles 80 to 94°]", "O": "1 Co at 1.88 Å, 1 Rh at 1.94 Å (Co–O–Rh 99°) and 1 Bi at 2.24 Å"}, "shortest_distances_of_other_pairs_Å": {"Co–Rh": 2.9, "Bi–Co": 3.72, "Bi–Rh": 3.72}, "lowest_mixture_of_other_formulas": [{"formula": "Bi3Rh3O11", "space_group": "Pn-3", "share_of_atoms": 0.63, "formation_energy_eV_per_atom": -1.202, "structure_is_by_analogy": true}, {"formula": "Co3O4", "space_group": "Fd-3m", "share_of_atoms": 0.259, "formation_energy_eV_per_atom": -1.309, "structure_is_from": "the Materials Project"}, {"formula": "O2", "share_of_atoms": 0.111}], "energy_above_that_mixture_meV_per_atom": 67}, "notes_on_the_results": {"notes": ["Through its 6 O, Bi shares corners with 6 Co and 6 Rh. Through its 6 O, Co shares edges with 3 Rh, and corners with 6 Bi. Through its 6 O, Rh shares edges with 3 Co, and corners with 6 Bi.", "Occupations of the d shells' natural orbitals, out of 1 for each spin, with U = 2.3 eV on Co: Co, majority 0.99, 0.97 × 2, 0.35 × 2 and minority 0.98, 0.96 × 2, 0.36 × 2.", "The crystal comes out as a metal with its U, which suits insulators: a U favours moments, and an order of charges or orbitals that would open a gap can be missed."]}, "run_times": {"relaxation_and_ground_state": ["The learned potential PET-OMat, first guess at the structure, which DFT may not use (9 atoms): 11 s on 4 vCPUs (Intel Xeon).", "r²SCAN+U single point, 29 runs: from 9 s (9 atoms, 7×7×7 k-mesh, light settings) to 36 s (9 atoms, 252 k-points, spin-polarised, light settings) on 4 vCPUs (AMD EPYC), summing to 11 min.", "r²SCAN+U single point, 14 runs (spin-polarised): from 9 s (18 atoms, 196 k-points, light settings) to 2.1 min (36 atoms, 96 k-points, light settings) on 16 vCPUs (AMD EPYC), summing to 9.4 min.", "r²SCAN+U search for the lowest filling of the orbitals, 2 runs (9 atoms, 3×3×3 k-mesh, spin-polarised, light settings): 40 s to 2.7 min each on 4 vCPUs (AMD EPYC).", "r²SCAN+U relaxation, 4 runs (spin-polarised): from 23 s (9 atoms, 8×8×8 k-mesh, 7 steps) to 62 s (18 atoms, 196 k-points, 7 steps) on 16 vCPUs (AMD EPYC), summing to 2.7 min.", "r²SCAN+U single point with band energies (9 atoms, 1,100 k-points, bands at 266 k-points, spin-polarised): 27 s on 16 vCPUs (AMD EPYC).", "r²SCAN+U single point with density of states (9 atoms, 252 k-points, 2,016-point k-mesh for the density of states, spin-polarised): 17 s on 16 vCPUs (AMD EPYC).", "r²SCAN+U+SOC single point with density of states (9 atoms, 252 k-points, 2,016-point k-mesh for the density of states): 2.1 min on 16 vCPUs (AMD EPYC).", "Together these used 4.9 vCPU-hours."]}}